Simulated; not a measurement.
{"material": "amorphous Ta₀.₇Al₀.₃O₂.₂ on 4H-SiC", "family": "amorphous insulators on GaN and silicon carbide", "design": {"channel": "4H-SiC", "host": "Ta", "guest": "Al", "share": 0.3, "nitrogen": 0}, "what": "one cell of amorphous Ta₀.₇Al₀.₃O₂.₂", "formula": "Al9Ta21O66", "method": "Quenched from the melt with the learned potential PET-MAD, which also gave the vibrations, and relaxed with its cell in r²SCAN (our DFT code). The gap with vibrations is from one snapshot, so its difference from the gap at rest is noisy. A gap is at Γ. It passes over one filled level for every 20 anions, and up to as many empty ones that are spread over fewer than ten atoms. The optical permittivity is from r²SCAN in VASP.", "check_against_measurements": {"summary": "Barriers for holes were compared with 18 photoemission values from three groups, mostly of simple oxides on GaN. A change of insulator within one group's values was 0.63 eV off, against 1.03 eV for predicting no change, but among the metal oxides alone it was hardly better than predicting no change. Barriers for electrons failed the same check (1.6 eV off, no better than no change), and oxynitrides, the interface's own dipole and the other properties are unchecked.", "properties": {"barrier for holes": {"bar": "missed, with an error in a change of 0.63 eV, where 0.5 was allowed and predicting no change gives 1.03", "least_change_taken_as_resolved": "0.65 eV"}}, "failed": {"barrier for electrons": "an error in a change of 1.63 eV, against a bar of 0.50 and 1.60 for predicting no change"}}, "known_limit": "Against 12 measured cases on GaN and SiC, ten of this method's conduction edges were within about 0.8 eV, as often high as low. MgO's was about 3 eV too low, and that of an oxide of Al and Ti 1.5 eV too high. So a change in the barrier for electrons between insulators was no better than predicting none.", "caveats": ["By our own rule, a cell is partly crystallised if its cations' strongest Bragg peak is over half a perfect crystal's. Glassy ones have 0.15 to 0.4 of it, and some lie between.", "The hybrid's gaps of these glasses can miss those of real films by about 2 eV either way. Silica's is 9.9 eV against a measured 8.9 (Afanas'ev and Stesmans, 2000), and MgO's barriers on GaN are 2.3 eV for holes and 0.1 for electrons, against a measured 1.2 and 2.8 (Supardan and colleagues, 2019)."], "quench_ps": 13.8, "partly_crystallised": false, "density_g_cm3": 5.953, "optical_permittivity_zz": 3.465, "gap_ev": {"r2scan": 3.941, "hse06": 5.048, "dielectric_dependent_pbe0": 6.186, "dielectric_dependent_pbe0_with_vibrations": 5.971}, "cations": {"Al": {"anions_around": 4.556, "median_bond_angstrom": 1.788}, "Ta": {"anions_around": 5.524, "median_bond_angstrom": 1.965}}, "largest_force_left_ev_angstrom": 0.039, "structure_from_learned_potential": {"lattice_angstrom": [[11.257, 0.0, 0.0], [0.0, 11.257, 0.0], [0.0, 0.0, 11.257]], "sites_fractional": [["O", 0.4311, 0.7873, 0.151], ["Ta", 0.1993, 0.0902, 0.5992], ["O", 0.5115, 0.8643, 0.4779], ["O", 0.9181, 0.1384, 0.1834], ["Ta", 0.8193, 0.7666, 0.2348], ["Ta", 0.6414, 0.0756, 0.8758], ["O", 0.6537, 0.8049, 0.2483], ["O", 0.0914, 0.53, 0.2752], ["O", 0.8545, 0.8693, 0.3544], ["O", 0.1299, 0.0028, 0.2732], ["Ta", 0.4878, 0.9313, 0.0763], ["O", 0.1449, 0.243, 0.2088], ["Ta", 0.6167, 0.9739, 0.5775], ["O", 0.3188, 0.2373, 0.6101], ["O", 0.6011, 0.7911, 0.0234], ["Al", 0.5666, 0.6875, 0.6385], ["Ta", 0.038, 0.1806, 0.3197], ["O", 0.7778, 0.9632, 0.5636], ["Ta", 0.3783, 0.31, 0.4781], ["O", 0.4717, 0.0131, 0.2405], ["O", 0.5534, 0.0778, 0.4607], ["Al", 0.4064, 0.7419, 0.4365], ["O", 0.2768, 0.2125, 0.9935], ["O", 0.4153, 0.682, 0.5905], ["O", 0.8133, 0.5193, 0.6566], ["O", 0.8085, 0.7152, 0.8893], ["O", 0.2563, 0.669, 0.4017], ["O", 0.0721, 0.1543, 0.9823], ["O", 0.3757, 0.1719, 0.3747], ["O", 0.3337, 0.8655, 0.3563], ["Al", 0.0887, 0.5259, 0.9156], ["O", 0.1184, 0.4269, 0.0339], ["O", 0.6514, 0.6308, 0.517], ["O", 0.6426, 0.6383, 0.7683], ["O", 0.4767, 0.4447, 0.5315], ["O", 0.3155, 0.0017, 0.5335], ["O", 0.2108, 0.0774, 0.7752], ["O", 0.963, 0.5164, 0.8317], ["O", 0.7402, 0.464, 0.9363], ["Ta", 0.5612, 0.6797, 0.1771], ["Al", 0.0536, 0.7968, 0.0517], ["Al", 0.4224, 0.9899, 0.4076], ["O", 0.7101, 0.3025, 0.1164], ["O", 0.7781, 0.1517, 0.9439], ["O", 0.3438, 0.9909, 0.0212], ["Ta", 0.6549, 0.8017, 0.8604], ["O", 0.7358, 0.6433, 0.1261], ["Ta", 0.7702, 0.1472, 0.1167], ["Ta", 0.2861, 0.6596, 0.7158], ["O", 0.0635, 0.6451, 0.014], ["O", 0.7507, 0.4577, 0.4226], ["O", 0.5925, 0.8349, 0.6899], ["O", 0.5295, 0.939, 0.8948], ["O", 0.2553, 0.4048, 0.4178], ["O", 0.612, 0.0803, 0.7055], ["Ta", 0.1705, 0.8544, 0.3144], ["Al", 0.9419, 0.475, 0.312], ["O", 0.4172, 0.6717, 0.834], ["O", 0.4104, 0.4017, 0.9269], ["O", 0.8784, 0.7499, 0.5634], ["Al", 0.1445, 0.5773, 0.1358], ["O", 0.865, 0.6306, 0.3293], ["O", 0.0661, 0.8227, 0.4371], ["O", 0.141, 0.7544, 0.1821], ["O", 0.5352, 0.3249, 0.3705], ["O", 0.1946, 0.5579, 0.6076], ["Al", 0.1446, 0.2742, 0.0584], ["O", 0.1361, 0.1772, 0.4685], ["O", 0.8795, 0.4604, 0.166], ["O", 0.6091, 0.5007, 0.2332], ["O", 0.9398, 0.0669, 0.415], ["O", 0.9149, 0.8257, 0.1145], ["O", 0.6855, 0.1348, 0.2671], ["Ta", 0.8353, 0.6027, 0.5151], ["O", 0.9621, 0.3224, 0.348], ["Ta", 0.731, 0.4693, 0.1056], ["O", 0.5339, 0.5742, 0.039], ["Ta", 0.9356, 0.9286, 0.4996], ["O", 0.5242, 0.1862, 0.9047], ["O", 0.7503, 0.9317, 0.8454], ["O", 0.4745, 0.2478, 0.1374], ["O", 0.2274, 0.558, 0.8502], ["Ta", 0.1626, 0.5418, 0.4455], ["Ta", 0.5258, 0.1782, 0.2742], ["Ta", 0.1953, 0.054, 0.9385], ["Ta", 0.8053, 0.5645, 0.8207], ["O", 0.6377, 0.0317, 0.0664], ["Al", 0.4226, 0.2609, 0.9899], ["O", 0.2952, 0.5772, 0.0962], ["O", 0.2097, 0.7922, 0.7203], ["O", 0.0585, 0.9931, 0.6025], ["O", 0.4935, 0.6408, 0.3442], ["Ta", 0.5908, 0.4934, 0.4079], ["O", 0.1179, 0.9099, 0.9699], ["Ta", 0.3859, 0.5573, 0.9597], ["O", 0.9901, 0.5245, 0.4739]]}, "structure_after_r2scan": {"lattice_angstrom": [[11.263, 0.11, -0.045], [0.11, 11.192, 0.131], [-0.045, 0.131, 11.286]], "sites_fractional": [["O", 0.4309, 0.7867, 0.1498], ["Ta", 0.196, 0.084, 0.5996], ["O", 0.5126, 0.8649, 0.4765], ["O", 0.9172, 0.1348, 0.1838], ["Ta", 0.8189, 0.7655, 0.2337], ["Ta", 0.6403, 0.0763, 0.8724], ["O", 0.6539, 0.8039, 0.2504], ["O", 0.0939, 0.5341, 0.276], ["O", 0.8637, 0.8638, 0.351], ["O", 0.1258, 0.0005, 0.2784], ["Ta", 0.4874, 0.9325, 0.0752], ["O", 0.1416, 0.2401, 0.2106], ["Ta", 0.616, 0.9756, 0.5759], ["O", 0.3211, 0.2269, 0.6078], ["O", 0.5999, 0.7909, 0.0243], ["Al", 0.5693, 0.6919, 0.6352], ["Ta", 0.0334, 0.1781, 0.3197], ["O", 0.7757, 0.9573, 0.558], ["Ta", 0.3787, 0.304, 0.4782], ["O", 0.4714, 0.0131, 0.2361], ["O", 0.5497, 0.081, 0.4572], ["Al", 0.4084, 0.7429, 0.4347], ["O", 0.2757, 0.2172, 0.9945], ["O", 0.4173, 0.6824, 0.5899], ["O", 0.8159, 0.5117, 0.6596], ["O", 0.8057, 0.7112, 0.8917], ["O", 0.2595, 0.6706, 0.3982], ["O", 0.0701, 0.1651, 0.9823], ["O", 0.3719, 0.1692, 0.3701], ["O", 0.3348, 0.8682, 0.3537], ["Al", 0.0924, 0.5337, 0.9175], ["O", 0.1223, 0.4338, 0.0383], ["O", 0.6515, 0.6301, 0.5166], ["O", 0.6445, 0.6393, 0.7661], ["O", 0.4789, 0.4342, 0.5345], ["O", 0.3136, 0.9964, 0.534], ["O", 0.2038, 0.0832, 0.7752], ["O", 0.9676, 0.5204, 0.8333], ["O", 0.7438, 0.4617, 0.9379], ["Ta", 0.5636, 0.6785, 0.1787], ["Al", 0.0498, 0.8032, 0.0525], ["Al", 0.4184, 0.993, 0.4069], ["O", 0.7133, 0.3014, 0.1184], ["O", 0.7752, 0.1519, 0.9425], ["O", 0.3427, 0.9938, 0.0183], ["Ta", 0.6523, 0.8002, 0.8606], ["O", 0.7369, 0.644, 0.1259], ["Ta", 0.769, 0.1432, 0.1153], ["Ta", 0.2891, 0.6675, 0.7163], ["O", 0.0653, 0.6526, 0.013], ["O", 0.7462, 0.448, 0.4352], ["O", 0.5894, 0.8382, 0.6895], ["O", 0.5279, 0.9411, 0.8925], ["O", 0.2527, 0.4053, 0.4258], ["O", 0.6161, 0.0837, 0.7012], ["Ta", 0.171, 0.8502, 0.3171], ["Al", 0.9482, 0.4765, 0.31], ["O", 0.4202, 0.6779, 0.8365], ["O", 0.4118, 0.4062, 0.9252], ["O", 0.8781, 0.7415, 0.5625], ["Al", 0.1472, 0.5821, 0.1364], ["O", 0.8609, 0.6239, 0.3296], ["O", 0.0704, 0.8156, 0.442], ["O", 0.1372, 0.7571, 0.1832], ["O", 0.5298, 0.3246, 0.3649], ["O", 0.195, 0.5693, 0.6088], ["Al", 0.1448, 0.2785, 0.0612], ["O", 0.1311, 0.1735, 0.4699], ["O", 0.884, 0.4601, 0.1648], ["O", 0.6169, 0.501, 0.2381], ["O", 0.937, 0.0637, 0.4169], ["O", 0.9084, 0.8279, 0.1103], ["O", 0.6837, 0.1267, 0.2639], ["Ta", 0.8337, 0.5944, 0.5164], ["O", 0.9587, 0.3218, 0.3475], ["Ta", 0.7342, 0.4689, 0.1072], ["O", 0.5373, 0.5714, 0.0425], ["Ta", 0.9364, 0.9217, 0.5003], ["O", 0.5208, 0.1871, 0.8997], ["O", 0.7476, 0.9293, 0.8441], ["O", 0.477, 0.2491, 0.1325], ["O", 0.23, 0.5659, 0.8517], ["Ta", 0.1632, 0.5461, 0.4487], ["Ta", 0.5247, 0.1772, 0.272], ["Ta", 0.1916, 0.061, 0.9388], ["Ta", 0.8074, 0.562, 0.8217], ["O", 0.6381, 0.0284, 0.0626], ["Al", 0.4215, 0.2623, 0.9866], ["O", 0.2976, 0.5809, 0.0971], ["O", 0.2151, 0.8033, 0.7184], ["O", 0.0574, 0.9852, 0.603], ["O", 0.4939, 0.6397, 0.3444], ["Ta", 0.5895, 0.4887, 0.412], ["O", 0.1142, 0.9176, 0.9723], ["Ta", 0.3885, 0.5614, 0.962], ["O", 0.9921, 0.5193, 0.4742]]}, "run_times": ["r²SCAN and HSE06 on the channel's crystal in our DFT code (8 atoms): 8 s on 16 vCPUs (Intel Xeon).", "melt, quench and vibrations of the glass with PET-MAD, 6 runs (96 atoms): 1,826 to 2,094 s each on 4 vCPUs (AMD EPYC).", "r²SCAN relaxation of the glass in our DFT code, 6 runs (96 atoms): 164 to 780 s each on 16 vCPUs (AMD EPYC).", "levels of the glass in our DFT code, once with HSE06 and twice with dielectric-dependent PBE0, 6 runs (96 atoms): 174 to 640 s each on 16 vCPUs (AMD EPYC, Intel Xeon).", "melt and quench of the insulator on the channel with PET-MAD, 10 runs (276 atoms): 611 to 3,280 s each on 16 vCPUs (AMD EPYC, Intel Xeon).", "r²SCAN relaxation of the stack in our DFT code, 10 runs (372 atoms): 207 to 531 s each on 16 vCPUs (AMD EPYC, Intel Xeon)."]}